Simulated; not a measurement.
{"series": "XPS shifts: single H atoms in oxygen vacancies in amorphous In–Zn oxide (In:Zn = 1:5)", "what_changes": "the site", "about": "These values are gathered from the members' own records, and the series may have further members that aren't given here. A pair of members is compared in the methods that have both. The methods disagree on it if two put it in opposite orders, each by more than any stated margin, and it's otherwise too close to tell if one is within that margin. Signs are counted likewise. A percentage is null where the mean size is within the margin. Agreement between methods doesn't show that they're right.", "quantities": [{"quantity": "the change from the perfect film in the mean initial-state shift of the O within 4 Å of the defect at charge −1 (with two electrons trapped on metals), in eV", "methods_and_checks": ["Plane-wave PAW DFT in VASP 6.6.1, with the potentials In_d, Ga_d_GW, Zn, O and H, at 450 eV, in a periodic amorphous cell of about 72 metal atoms, made self-consistent at the one k-point (¼, ¼, ¼). Each run begins with a rough one in PBEsol, which in a charged cell gives a BRMIX warning, as it starts from neutral atoms. Every run is a single point at a structure that r²SCAN relaxed in our DFT code, in a cell that a learned potential had quenched. A defect's structure is a minimum from a search about one site. It needn't be the lowest there, nor its charge the stable one. The cell has one defect for about 100 O, and a uniform background cancels any charge. Its O are matched to the perfect film's by the least movement, which also names any vacant site, and a distance from the defect is from the nearest of that site and its H. r²SCAN and LAK are meta-GGAs, and HSE06 is a screened hybrid. A shift is a core electron's binding energy, as XPS sees it, less its element's mean in the perfect cell. An initial-state shift has no hole, and is that of the depth of r²SCAN's 1s level, for the metals too. A shift with the hole comes from the cost in total energy of taking an electron from one atom's O 1s, In 3d, Ga 2p or Zn 2p shell and out of the cell, while the valence electrons relax, without spin, and the atoms and the other core electrons are held. That cost less the 1s level's depth is set against its mean over eight O, or two atoms of that metal, drawn at random from the perfect cell, and the difference is added to the initial-state shift. A defect's cell is aligned with the perfect one on the levels of the half of the atoms that lie furthest from the defect. The atoms described are any hydroxyl's O, the nearest metal to any H on metal and, where electrons are trapped, the nearby metal or pair of metals whose spheres gain most s electrons in r²SCAN. Beside an H, those must also match the metals that hold the electrons in our DFT code. If that leaves no O or no metal, the most changed one is added, which is that within 4 Å whose 1s level the defect moves most, up or down. In, Ga and Zn count as bonded to O within 2.65, 2.35 and 2.5 Å, and to H within 2.45, 2.2 and 2.25, and H to O within 1.3. An initial-state shift can have the wrong sign beside a defect: in our first 450 or so defects, r²SCAN's hole added 0.4 to 1.0 eV at a hydroxyl, and took 0.3 to 1.0 eV from a metal with trapped electrons, 0.2 ± 0.1 from a hydride's metal and 0.1 ± 0.2 from an O beside a vacancy. Beside a charged defect that was alone, with no free carriers, the shifts would be roughly 0.2 eV higher for each positive charge and lower for each negative one, which can be 100% of them, and that isn't added. The few drawn atoms leave the zero of the shifts with a hole unsure by about 0.04 eV, or 8% of a shift of 0.5 eV. In five defects' cells, a cutoff of 600 eV or four k-points moved r²SCAN's shifts by at most 0.01 eV, or 2% of their mean size. Between gases, such shifts were within about 5% of those of PySCF with all electrons, though each metal had only two or three gases. No larger cell was tried, and no second code has repeated a film. Against hydroxyls' measured O 1s shifts in eight crystalline hydroxides and oxyhydroxides, r²SCAN's were 14% (0.16 eV) off on average, mostly too small, which passes our bar of 25%. LAK's and HSE06's were 12% off. In amorphous InGaZnO₄, ZnGa₂O₄ and ZnAl₂O₄, seven separations of O 1s from a metal's line, less the same in that metal's own oxide, were 92% (0.23 eV) off in r²SCAN, which misses that bar, though the sources themselves scatter by 0.1 to 0.3 eV. The shifts of metal–metal bonds in GaSe and InSe had the right sign and were 33% too small, but are too few for a test. No shift at a vacancy or a hydride was checked."], "members": [{"member": "cell 1, site 129", "note": "Its form is shallow in r²SCAN, and may ionise in a larger cell. Its form is of a sort that in HSE06 is almost never as stable as charge +1, except in Ga-rich films with no In.", "r²SCAN": -0.02}, {"member": "cell 1, site 131", "note": "Its form is shallow in r²SCAN, and may ionise in a larger cell. Its form lies over another that a wider search found at its site. Its form is of a sort that in HSE06 is almost never as stable as charge +1, except in Ga-rich films with no In.", "r²SCAN": -0.05}, {"member": "cell 1, site 131, from a later search", "note": "Its form lies over another that a wider search found at its site. Its form is of a sort that in HSE06 is almost never as stable as charge +1, except in Ga-rich films with no In."}, {"member": "cell 1, site 141", "note": "Its form is shallow in r²SCAN, and may ionise in a larger cell. Its form is of a sort that in HSE06 is almost never as stable as charge +1, except in Ga-rich films with no In.", "r²SCAN": -0.08}, {"member": "cell 2, site 143", "note": "Its form is shallow in r²SCAN, and may ionise in a larger cell. Its form lies over another that a wider search found at its site. Its form is of a sort that in HSE06 is almost never as stable as charge +1, except in Ga-rich films with no In.", "r²SCAN": 0.01}, {"member": "cell 2, site 143, from a later search", "note": "Its form is shallow in r²SCAN, and may ionise in a larger cell. Its form is of a sort that in HSE06 is almost never as stable as charge +1, except in Ga-rich films with no In.", "r²SCAN": -0.18}, {"member": "cell 2, site 79", "note": "Its form is shallow in r²SCAN, and may ionise in a larger cell. Its form lies over another that a wider search found at its site. Its form is of a sort that in HSE06 is almost never as stable as charge +1, except in Ga-rich films with no In."}, {"member": "cell 2, site 94", "note": "Its form is shallow in r²SCAN, and may ionise in a larger cell. Its form is of a sort that in HSE06 is almost never as stable as charge +1, except in Ga-rich films with no In.", "r²SCAN": -0.07}, {"member": "cell 3, site 128", "note": "Its form is shallow in r²SCAN, and may ionise in a larger cell. Its form is of a sort that in HSE06 is almost never as stable as charge +1, except in Ga-rich films with no In.", "r²SCAN": 0.0}, {"member": "cell 3, site 145", "note": "Its form is of a sort that in HSE06 is almost never as stable as charge +1, except in Ga-rich films with no In.", "r²SCAN": 0.06}, {"member": "cell 3, site 78", "note": "Its form leaves a lasting rearrangement of the film. Its form is of a sort that in HSE06 is almost never as stable as charge +1, except in Ga-rich films with no In.", "r²SCAN": -0.03}, {"member": "cell 4, site 113", "note": "Its form is shallow in r²SCAN, and may ionise in a larger cell. Its form is of a sort that in HSE06 is almost never as stable as charge +1, except in Ga-rich films with no In.", "r²SCAN": -0.03}, {"member": "cell 4, site 115", "note": "Its form is shallow in r²SCAN, and may ionise in a larger cell. Its form is of a sort that in HSE06 is almost never as stable as charge +1, except in Ga-rich films with no In."}, {"member": "cell 4, site 79", "note": "Its form is shallow in r²SCAN, and may ionise in a larger cell. Its form leaves a lasting rearrangement of the film. Its form lies over another that a wider search found at its site. Its form is of a sort that in HSE06 is almost never as stable as charge +1, except in Ga-rich films with no In.", "r²SCAN": 0.07}, {"member": "cell 5, site 147", "note": "Its form is shallow in r²SCAN, and may ionise in a larger cell. Its form lies over another that a wider search found at its site. Its form is of a sort that in HSE06 is almost never as stable as charge +1, except in Ga-rich films with no In.", "r²SCAN": -0.09}, {"member": "cell 5, site 98", "note": "Its form is shallow in r²SCAN, and may ionise in a larger cell. Its form is of a sort that in HSE06 is almost never as stable as charge +1, except in Ga-rich films with no In."}, {"member": "cell 6, site 120", "note": "Its form is shallow in r²SCAN, and may ionise in a larger cell. Its form is of a sort that in HSE06 is almost never as stable as charge +1, except in Ga-rich films with no In.", "r²SCAN": -0.06}, {"member": "cell 6, site 72", "note": "Its form is shallow in r²SCAN, and may ionise in a larger cell. Its form is of a sort that in HSE06 is almost never as stable as charge +1, except in Ga-rich films with no In.", "r²SCAN": -0.09}, {"member": "cell 6, site 99", "note": "Its form is shallow in r²SCAN, and may ionise in a larger cell. Its form lies over another that a wider search found at its site. Its form is of a sort that in HSE06 is almost never as stable as charge +1, except in Ga-rich films with no In."}]}, {"quantity": "the change from the perfect film in the number of the cell's O with an initial-state shift of over +0.8 eV at charge −1 (with two electrons trapped on metals)", "methods_and_checks": ["Plane-wave PAW DFT in VASP 6.6.1, with the potentials In_d, Ga_d_GW, Zn, O and H, at 450 eV, in a periodic amorphous cell of about 72 metal atoms, made self-consistent at the one k-point (¼, ¼, ¼). Each run begins with a rough one in PBEsol, which in a charged cell gives a BRMIX warning, as it starts from neutral atoms. Every run is a single point at a structure that r²SCAN relaxed in our DFT code, in a cell that a learned potential had quenched. A defect's structure is a minimum from a search about one site. It needn't be the lowest there, nor its charge the stable one. The cell has one defect for about 100 O, and a uniform background cancels any charge. Its O are matched to the perfect film's by the least movement, which also names any vacant site, and a distance from the defect is from the nearest of that site and its H. r²SCAN and LAK are meta-GGAs, and HSE06 is a screened hybrid. A shift is a core electron's binding energy, as XPS sees it, less its element's mean in the perfect cell. An initial-state shift has no hole, and is that of the depth of r²SCAN's 1s level, for the metals too. A shift with the hole comes from the cost in total energy of taking an electron from one atom's O 1s, In 3d, Ga 2p or Zn 2p shell and out of the cell, while the valence electrons relax, without spin, and the atoms and the other core electrons are held. That cost less the 1s level's depth is set against its mean over eight O, or two atoms of that metal, drawn at random from the perfect cell, and the difference is added to the initial-state shift. A defect's cell is aligned with the perfect one on the levels of the half of the atoms that lie furthest from the defect. The atoms described are any hydroxyl's O, the nearest metal to any H on metal and, where electrons are trapped, the nearby metal or pair of metals whose spheres gain most s electrons in r²SCAN. Beside an H, those must also match the metals that hold the electrons in our DFT code. If that leaves no O or no metal, the most changed one is added, which is that within 4 Å whose 1s level the defect moves most, up or down. In, Ga and Zn count as bonded to O within 2.65, 2.35 and 2.5 Å, and to H within 2.45, 2.2 and 2.25, and H to O within 1.3. An initial-state shift can have the wrong sign beside a defect: in our first 450 or so defects, r²SCAN's hole added 0.4 to 1.0 eV at a hydroxyl, and took 0.3 to 1.0 eV from a metal with trapped electrons, 0.2 ± 0.1 from a hydride's metal and 0.1 ± 0.2 from an O beside a vacancy. Beside a charged defect that was alone, with no free carriers, the shifts would be roughly 0.2 eV higher for each positive charge and lower for each negative one, which can be 100% of them, and that isn't added. The few drawn atoms leave the zero of the shifts with a hole unsure by about 0.04 eV, or 8% of a shift of 0.5 eV. In five defects' cells, a cutoff of 600 eV or four k-points moved r²SCAN's shifts by at most 0.01 eV, or 2% of their mean size. Between gases, such shifts were within about 5% of those of PySCF with all electrons, though each metal had only two or three gases. No larger cell was tried, and no second code has repeated a film. Against hydroxyls' measured O 1s shifts in eight crystalline hydroxides and oxyhydroxides, r²SCAN's were 14% (0.16 eV) off on average, mostly too small, which passes our bar of 25%. LAK's and HSE06's were 12% off. In amorphous InGaZnO₄, ZnGa₂O₄ and ZnAl₂O₄, seven separations of O 1s from a metal's line, less the same in that metal's own oxide, were 92% (0.23 eV) off in r²SCAN, which misses that bar, though the sources themselves scatter by 0.1 to 0.3 eV. The shifts of metal–metal bonds in GaSe and InSe had the right sign and were 33% too small, but are too few for a test. No shift at a vacancy or a hydride was checked."], "members": [{"member": "cell 1, site 129", "note": "Its form is shallow in r²SCAN, and may ionise in a larger cell. Its form is of a sort that in HSE06 is almost never as stable as charge +1, except in Ga-rich films with no In.", "r²SCAN": 0.0}, {"member": "cell 1, site 131", "note": "Its form is shallow in r²SCAN, and may ionise in a larger cell. Its form lies over another that a wider search found at its site. Its form is of a sort that in HSE06 is almost never as stable as charge +1, except in Ga-rich films with no In.", "r²SCAN": -1.0}, {"member": "cell 1, site 131, from a later search", "note": "Its form lies over another that a wider search found at its site. Its form is of a sort that in HSE06 is almost never as stable as charge +1, except in Ga-rich films with no In.", "r²SCAN": 0.0}, {"member": "cell 1, site 141", "note": "Its form is shallow in r²SCAN, and may ionise in a larger cell. Its form is of a sort that in HSE06 is almost never as stable as charge +1, except in Ga-rich films with no In.", "r²SCAN": 0.0}, {"member": "cell 2, site 143", "note": "Its form is shallow in r²SCAN, and may ionise in a larger cell. Its form lies over another that a wider search found at its site. Its form is of a sort that in HSE06 is almost never as stable as charge +1, except in Ga-rich films with no In.", "r²SCAN": 0.0}, {"member": "cell 2, site 143, from a later search", "note": "Its form is shallow in r²SCAN, and may ionise in a larger cell. Its form is of a sort that in HSE06 is almost never as stable as charge +1, except in Ga-rich films with no In.", "r²SCAN": 1.0}, {"member": "cell 2, site 79", "note": "Its form is shallow in r²SCAN, and may ionise in a larger cell. Its form lies over another that a wider search found at its site. Its form is of a sort that in HSE06 is almost never as stable as charge +1, except in Ga-rich films with no In.", "r²SCAN": 0.0}, {"member": "cell 2, site 94", "note": "Its form is shallow in r²SCAN, and may ionise in a larger cell. Its form is of a sort that in HSE06 is almost never as stable as charge +1, except in Ga-rich films with no In.", "r²SCAN": 0.0}, {"member": "cell 3, site 128", "note": "Its form is shallow in r²SCAN, and may ionise in a larger cell. Its form is of a sort that in HSE06 is almost never as stable as charge +1, except in Ga-rich films with no In.", "r²SCAN": 0.0}, {"member": "cell 3, site 145", "note": "Its form is of a sort that in HSE06 is almost never as stable as charge +1, except in Ga-rich films with no In.", "r²SCAN": 0.0}, {"member": "cell 3, site 78", "note": "Its form leaves a lasting rearrangement of the film. Its form is of a sort that in HSE06 is almost never as stable as charge +1, except in Ga-rich films with no In.", "r²SCAN": 0.0}, {"member": "cell 4, site 113", "note": "Its form is shallow in r²SCAN, and may ionise in a larger cell. Its form is of a sort that in HSE06 is almost never as stable as charge +1, except in Ga-rich films with no In.", "r²SCAN": 1.0}, {"member": "cell 4, site 115", "note": "Its form is shallow in r²SCAN, and may ionise in a larger cell. Its form is of a sort that in HSE06 is almost never as stable as charge +1, except in Ga-rich films with no In.", "r²SCAN": 0.0}, {"member": "cell 4, site 79", "note": "Its form is shallow in r²SCAN, and may ionise in a larger cell. Its form leaves a lasting rearrangement of the film. Its form lies over another that a wider search found at its site. Its form is of a sort that in HSE06 is almost never as stable as charge +1, except in Ga-rich films with no In.", "r²SCAN": 0.0}, {"member": "cell 5, site 147", "note": "Its form is shallow in r²SCAN, and may ionise in a larger cell. Its form lies over another that a wider search found at its site. Its form is of a sort that in HSE06 is almost never as stable as charge +1, except in Ga-rich films with no In.", "r²SCAN": 0.0}, {"member": "cell 5, site 98", "note": "Its form is shallow in r²SCAN, and may ionise in a larger cell. Its form is of a sort that in HSE06 is almost never as stable as charge +1, except in Ga-rich films with no In.", "r²SCAN": 0.0}, {"member": "cell 6, site 120", "note": "Its form is shallow in r²SCAN, and may ionise in a larger cell. Its form is of a sort that in HSE06 is almost never as stable as charge +1, except in Ga-rich films with no In.", "r²SCAN": 0.0}, {"member": "cell 6, site 72", "note": "Its form is shallow in r²SCAN, and may ionise in a larger cell. Its form is of a sort that in HSE06 is almost never as stable as charge +1, except in Ga-rich films with no In.", "r²SCAN": 0.0}, {"member": "cell 6, site 99", "note": "Its form is shallow in r²SCAN, and may ionise in a larger cell. Its form lies over another that a wider search found at its site. Its form is of a sort that in HSE06 is almost never as stable as charge +1, except in Ga-rich films with no In.", "r²SCAN": 0.0}]}, {"quantity": "the change from the perfect film in the mean initial-state shift of the O within 4 Å of the defect at charge +1, in eV", "methods_and_checks": ["Plane-wave PAW DFT in VASP 6.6.1, with the potentials In_d, Ga_d_GW, Zn, O and H, at 450 eV, in a periodic amorphous cell of about 72 metal atoms, made self-consistent at the one k-point (¼, ¼, ¼). Each run begins with a rough one in PBEsol, which in a charged cell gives a BRMIX warning, as it starts from neutral atoms. Every run is a single point at a structure that r²SCAN relaxed in our DFT code, in a cell that a learned potential had quenched. A defect's structure is a minimum from a search about one site. It needn't be the lowest there, nor its charge the stable one. The cell has one defect for about 100 O, and a uniform background cancels any charge. Its O are matched to the perfect film's by the least movement, which also names any vacant site, and a distance from the defect is from the nearest of that site and its H. r²SCAN and LAK are meta-GGAs, and HSE06 is a screened hybrid. A shift is a core electron's binding energy, as XPS sees it, less its element's mean in the perfect cell. An initial-state shift has no hole, and is that of the depth of r²SCAN's 1s level, for the metals too. A shift with the hole comes from the cost in total energy of taking an electron from one atom's O 1s, In 3d, Ga 2p or Zn 2p shell and out of the cell, while the valence electrons relax, without spin, and the atoms and the other core electrons are held. That cost less the 1s level's depth is set against its mean over eight O, or two atoms of that metal, drawn at random from the perfect cell, and the difference is added to the initial-state shift. A defect's cell is aligned with the perfect one on the levels of the half of the atoms that lie furthest from the defect. The atoms described are any hydroxyl's O, the nearest metal to any H on metal and, where electrons are trapped, the nearby metal or pair of metals whose spheres gain most s electrons in r²SCAN. Beside an H, those must also match the metals that hold the electrons in our DFT code. If that leaves no O or no metal, the most changed one is added, which is that within 4 Å whose 1s level the defect moves most, up or down. In, Ga and Zn count as bonded to O within 2.65, 2.35 and 2.5 Å, and to H within 2.45, 2.2 and 2.25, and H to O within 1.3. An initial-state shift can have the wrong sign beside a defect: in our first 450 or so defects, r²SCAN's hole added 0.4 to 1.0 eV at a hydroxyl, and took 0.3 to 1.0 eV from a metal with trapped electrons, 0.2 ± 0.1 from a hydride's metal and 0.1 ± 0.2 from an O beside a vacancy. Beside a charged defect that was alone, with no free carriers, the shifts would be roughly 0.2 eV higher for each positive charge and lower for each negative one, which can be 100% of them, and that isn't added. The few drawn atoms leave the zero of the shifts with a hole unsure by about 0.04 eV, or 8% of a shift of 0.5 eV. In five defects' cells, a cutoff of 600 eV or four k-points moved r²SCAN's shifts by at most 0.01 eV, or 2% of their mean size. Between gases, such shifts were within about 5% of those of PySCF with all electrons, though each metal had only two or three gases. No larger cell was tried, and no second code has repeated a film. Against hydroxyls' measured O 1s shifts in eight crystalline hydroxides and oxyhydroxides, r²SCAN's were 14% (0.16 eV) off on average, mostly too small, which passes our bar of 25%. LAK's and HSE06's were 12% off. In amorphous InGaZnO₄, ZnGa₂O₄ and ZnAl₂O₄, seven separations of O 1s from a metal's line, less the same in that metal's own oxide, were 92% (0.23 eV) off in r²SCAN, which misses that bar, though the sources themselves scatter by 0.1 to 0.3 eV. The shifts of metal–metal bonds in GaSe and InSe had the right sign and were 33% too small, but are too few for a test. No shift at a vacancy or a hydride was checked."], "members": [{"member": "cell 1, site 129", "note": "Its form leaves a lasting rearrangement of the film."}, {"member": "cell 1, site 131", "note": "Its form lies over another that a wider search found at its site.", "r²SCAN": -0.03}, {"member": "cell 1, site 131, from a later search", "r²SCAN": -0.18}, {"member": "cell 1, site 141"}, {"member": "cell 2, site 143", "r²SCAN": 0.18}, {"member": "cell 2, site 79"}, {"member": "cell 2, site 94", "r²SCAN": -0.21}, {"member": "cell 3, site 128"}, {"member": "cell 3, site 145", "note": "Its form lies over another that a wider search found at its site."}, {"member": "cell 3, site 78", "r²SCAN": 0.03}, {"member": "cell 4, site 113", "r²SCAN": 0.18}, {"member": "cell 4, site 115", "r²SCAN": 0.18}, {"member": "cell 4, site 79", "note": "Its form leaves a lasting rearrangement of the film.", "r²SCAN": 0.24}, {"member": "cell 5, site 104", "r²SCAN": 0.2}, {"member": "cell 5, site 147", "r²SCAN": 0.09}, {"member": "cell 5, site 98"}, {"member": "cell 6, site 120"}, {"member": "cell 6, site 72"}, {"member": "cell 6, site 99", "r²SCAN": 0.19}]}, {"quantity": "the change from the perfect film in the number of the cell's O with an initial-state shift of over +0.8 eV at charge +1", "methods_and_checks": ["Plane-wave PAW DFT in VASP 6.6.1, with the potentials In_d, Ga_d_GW, Zn, O and H, at 450 eV, in a periodic amorphous cell of about 72 metal atoms, made self-consistent at the one k-point (¼, ¼, ¼). Each run begins with a rough one in PBEsol, which in a charged cell gives a BRMIX warning, as it starts from neutral atoms. Every run is a single point at a structure that r²SCAN relaxed in our DFT code, in a cell that a learned potential had quenched. A defect's structure is a minimum from a search about one site. It needn't be the lowest there, nor its charge the stable one. The cell has one defect for about 100 O, and a uniform background cancels any charge. Its O are matched to the perfect film's by the least movement, which also names any vacant site, and a distance from the defect is from the nearest of that site and its H. r²SCAN and LAK are meta-GGAs, and HSE06 is a screened hybrid. A shift is a core electron's binding energy, as XPS sees it, less its element's mean in the perfect cell. An initial-state shift has no hole, and is that of the depth of r²SCAN's 1s level, for the metals too. A shift with the hole comes from the cost in total energy of taking an electron from one atom's O 1s, In 3d, Ga 2p or Zn 2p shell and out of the cell, while the valence electrons relax, without spin, and the atoms and the other core electrons are held. That cost less the 1s level's depth is set against its mean over eight O, or two atoms of that metal, drawn at random from the perfect cell, and the difference is added to the initial-state shift. A defect's cell is aligned with the perfect one on the levels of the half of the atoms that lie furthest from the defect. The atoms described are any hydroxyl's O, the nearest metal to any H on metal and, where electrons are trapped, the nearby metal or pair of metals whose spheres gain most s electrons in r²SCAN. Beside an H, those must also match the metals that hold the electrons in our DFT code. If that leaves no O or no metal, the most changed one is added, which is that within 4 Å whose 1s level the defect moves most, up or down. In, Ga and Zn count as bonded to O within 2.65, 2.35 and 2.5 Å, and to H within 2.45, 2.2 and 2.25, and H to O within 1.3. An initial-state shift can have the wrong sign beside a defect: in our first 450 or so defects, r²SCAN's hole added 0.4 to 1.0 eV at a hydroxyl, and took 0.3 to 1.0 eV from a metal with trapped electrons, 0.2 ± 0.1 from a hydride's metal and 0.1 ± 0.2 from an O beside a vacancy. Beside a charged defect that was alone, with no free carriers, the shifts would be roughly 0.2 eV higher for each positive charge and lower for each negative one, which can be 100% of them, and that isn't added. The few drawn atoms leave the zero of the shifts with a hole unsure by about 0.04 eV, or 8% of a shift of 0.5 eV. In five defects' cells, a cutoff of 600 eV or four k-points moved r²SCAN's shifts by at most 0.01 eV, or 2% of their mean size. Between gases, such shifts were within about 5% of those of PySCF with all electrons, though each metal had only two or three gases. No larger cell was tried, and no second code has repeated a film. Against hydroxyls' measured O 1s shifts in eight crystalline hydroxides and oxyhydroxides, r²SCAN's were 14% (0.16 eV) off on average, mostly too small, which passes our bar of 25%. LAK's and HSE06's were 12% off. In amorphous InGaZnO₄, ZnGa₂O₄ and ZnAl₂O₄, seven separations of O 1s from a metal's line, less the same in that metal's own oxide, were 92% (0.23 eV) off in r²SCAN, which misses that bar, though the sources themselves scatter by 0.1 to 0.3 eV. The shifts of metal–metal bonds in GaSe and InSe had the right sign and were 33% too small, but are too few for a test. No shift at a vacancy or a hydride was checked."], "members": [{"member": "cell 1, site 129", "note": "Its form leaves a lasting rearrangement of the film.", "r²SCAN": 1.0}, {"member": "cell 1, site 131", "note": "Its form lies over another that a wider search found at its site.", "r²SCAN": 0.0}, {"member": "cell 1, site 131, from a later search", "r²SCAN": 0.0}, {"member": "cell 1, site 141", "r²SCAN": 1.0}, {"member": "cell 2, site 143", "r²SCAN": 1.0}, {"member": "cell 2, site 79", "r²SCAN": 0.0}, {"member": "cell 2, site 94", "r²SCAN": 0.0}, {"member": "cell 3, site 128", "r²SCAN": 0.0}, {"member": "cell 3, site 145", "note": "Its form lies over another that a wider search found at its site.", "r²SCAN": 0.0}, {"member": "cell 3, site 78", "r²SCAN": 0.0}, {"member": "cell 4, site 113", "r²SCAN": 1.0}, {"member": "cell 4, site 115", "r²SCAN": 0.0}, {"member": "cell 4, site 79", "note": "Its form leaves a lasting rearrangement of the film.", "r²SCAN": 1.0}, {"member": "cell 5, site 104", "r²SCAN": 0.0}, {"member": "cell 5, site 147", "r²SCAN": 0.0}, {"member": "cell 5, site 98", "r²SCAN": 0.0}, {"member": "cell 6, site 120", "r²SCAN": 0.0}, {"member": "cell 6, site 72", "r²SCAN": 0.0}, {"member": "cell 6, site 99", "r²SCAN": 1.0}]}, {"quantity": "the O 1s shift of the most changed O within 4 Å at charge +1, with the hole, in eV", "methods_and_checks": ["Plane-wave PAW DFT in VASP 6.6.1, with the potentials In_d, Ga_d_GW, Zn, O and H, at 450 eV, in a periodic amorphous cell of about 72 metal atoms, made self-consistent at the one k-point (¼, ¼, ¼). Each run begins with a rough one in PBEsol, which in a charged cell gives a BRMIX warning, as it starts from neutral atoms. Every run is a single point at a structure that r²SCAN relaxed in our DFT code, in a cell that a learned potential had quenched. A defect's structure is a minimum from a search about one site. It needn't be the lowest there, nor its charge the stable one. The cell has one defect for about 100 O, and a uniform background cancels any charge. Its O are matched to the perfect film's by the least movement, which also names any vacant site, and a distance from the defect is from the nearest of that site and its H. r²SCAN and LAK are meta-GGAs, and HSE06 is a screened hybrid. A shift is a core electron's binding energy, as XPS sees it, less its element's mean in the perfect cell. An initial-state shift has no hole, and is that of the depth of r²SCAN's 1s level, for the metals too. A shift with the hole comes from the cost in total energy of taking an electron from one atom's O 1s, In 3d, Ga 2p or Zn 2p shell and out of the cell, while the valence electrons relax, without spin, and the atoms and the other core electrons are held. That cost less the 1s level's depth is set against its mean over eight O, or two atoms of that metal, drawn at random from the perfect cell, and the difference is added to the initial-state shift. A defect's cell is aligned with the perfect one on the levels of the half of the atoms that lie furthest from the defect. The atoms described are any hydroxyl's O, the nearest metal to any H on metal and, where electrons are trapped, the nearby metal or pair of metals whose spheres gain most s electrons in r²SCAN. Beside an H, those must also match the metals that hold the electrons in our DFT code. If that leaves no O or no metal, the most changed one is added, which is that within 4 Å whose 1s level the defect moves most, up or down. In, Ga and Zn count as bonded to O within 2.65, 2.35 and 2.5 Å, and to H within 2.45, 2.2 and 2.25, and H to O within 1.3. An initial-state shift can have the wrong sign beside a defect: in our first 450 or so defects, r²SCAN's hole added 0.4 to 1.0 eV at a hydroxyl, and took 0.3 to 1.0 eV from a metal with trapped electrons, 0.2 ± 0.1 from a hydride's metal and 0.1 ± 0.2 from an O beside a vacancy. Beside a charged defect that was alone, with no free carriers, the shifts would be roughly 0.2 eV higher for each positive charge and lower for each negative one, which can be 100% of them, and that isn't added. The few drawn atoms leave the zero of the shifts with a hole unsure by about 0.04 eV, or 8% of a shift of 0.5 eV. In five defects' cells, a cutoff of 600 eV or four k-points moved r²SCAN's shifts by at most 0.01 eV, or 2% of their mean size. Between gases, such shifts were within about 5% of those of PySCF with all electrons, though each metal had only two or three gases. No larger cell was tried, and no second code has repeated a film. Against hydroxyls' measured O 1s shifts in eight crystalline hydroxides and oxyhydroxides, r²SCAN's were 14% (0.16 eV) off on average, mostly too small, which passes our bar of 25%. LAK's and HSE06's were 12% off. In amorphous InGaZnO₄, ZnGa₂O₄ and ZnAl₂O₄, seven separations of O 1s from a metal's line, less the same in that metal's own oxide, were 92% (0.23 eV) off in r²SCAN, which misses that bar, though the sources themselves scatter by 0.1 to 0.3 eV. The shifts of metal–metal bonds in GaSe and InSe had the right sign and were 33% too small, but are too few for a test. No shift at a vacancy or a hydride was checked."], "members": [{"note": "Its form leaves a lasting rearrangement of the film.", "HSE06": 0.18}, {"member": "cell 1, site 131, O 97 (In2Zn2)", "note": "Its form lies over another that a wider search found at its site.", "r²SCAN": -0.1, "LAK": -0.08, "HSE06": -0.09}, {"member": "cell 1, site 131, from a later search, O 84 (InZn3)", "r²SCAN": -0.63, "LAK": -0.62, "HSE06": -0.64}, {"member": "cell 1, site 141, O 123 (InZn2)", "HSE06": -0.09}, {"member": "cell 2, site 143, O 148 (InZn3)", "r²SCAN": 0.62, "LAK": 0.63, "HSE06": 0.68}, {"member": "cell 2, site 79, O 135 (InZn3)", "r²SCAN": 0.19, "LAK": 0.19, "HSE06": 0.2}, {"member": "cell 2, site 94, O 84 (InZn2)", "HSE06": -0.88}, {"member": "cell 3, site 128, O 105 (InZn3)", "r²SCAN": 0.03, "LAK": 0.05, "HSE06": 0.04}, {"member": "cell 3, site 145, O 84 (Zn4)", "note": "Its form lies over another that a wider search found at its site.", "r²SCAN": -0.04, "LAK": -0.04, "HSE06": -0.04}, {"member": "cell 3, site 78, O 91 (Zn4)", "r²SCAN": 0.59, "LAK": 0.6, "HSE06": 0.63}, {"member": "cell 4, site 113, O 112 (Zn4)", "r²SCAN": 0.34, "LAK": 0.34, "HSE06": 0.35}, {"member": "cell 4, site 115, O 138 (InZn3)", "r²SCAN": 0.22, "HSE06": 0.26}, {"member": "cell 4, site 79, O 109 (Zn4)", "note": "Its form leaves a lasting rearrangement of the film.", "HSE06": 0.59}, {"member": "cell 5, site 104, O 114 (In2Zn2)", "LAK": 0.33, "HSE06": 0.36}, {"member": "cell 5, site 147, O 120 (In2Zn)", "r²SCAN": 0.21, "LAK": 0.24, "HSE06": 0.28}, {"r²SCAN": -0.04, "LAK": -0.05, "HSE06": -0.02}, {"member": "cell 6, site 120, O 117 (In2Zn2)", "r²SCAN": 0.19, "LAK": 0.23, "HSE06": 0.22}, {"member": "cell 6, site 72, O 139 (In2Zn2)"}, {"member": "cell 6, site 99, O 130 (Zn4)", "r²SCAN": 0.05, "LAK": 0.06, "HSE06": 0.05}]}, {"quantity": "the O 1s shift of the most changed O within 4 Å at charge −1 (with two electrons trapped on metals), with the hole, in eV", "methods_and_checks": ["Plane-wave PAW DFT in VASP 6.6.1, with the potentials In_d, Ga_d_GW, Zn, O and H, at 450 eV, in a periodic amorphous cell of about 72 metal atoms, made self-consistent at the one k-point (¼, ¼, ¼). Each run begins with a rough one in PBEsol, which in a charged cell gives a BRMIX warning, as it starts from neutral atoms. Every run is a single point at a structure that r²SCAN relaxed in our DFT code, in a cell that a learned potential had quenched. A defect's structure is a minimum from a search about one site. It needn't be the lowest there, nor its charge the stable one. The cell has one defect for about 100 O, and a uniform background cancels any charge. Its O are matched to the perfect film's by the least movement, which also names any vacant site, and a distance from the defect is from the nearest of that site and its H. r²SCAN and LAK are meta-GGAs, and HSE06 is a screened hybrid. A shift is a core electron's binding energy, as XPS sees it, less its element's mean in the perfect cell. An initial-state shift has no hole, and is that of the depth of r²SCAN's 1s level, for the metals too. A shift with the hole comes from the cost in total energy of taking an electron from one atom's O 1s, In 3d, Ga 2p or Zn 2p shell and out of the cell, while the valence electrons relax, without spin, and the atoms and the other core electrons are held. That cost less the 1s level's depth is set against its mean over eight O, or two atoms of that metal, drawn at random from the perfect cell, and the difference is added to the initial-state shift. A defect's cell is aligned with the perfect one on the levels of the half of the atoms that lie furthest from the defect. The atoms described are any hydroxyl's O, the nearest metal to any H on metal and, where electrons are trapped, the nearby metal or pair of metals whose spheres gain most s electrons in r²SCAN. Beside an H, those must also match the metals that hold the electrons in our DFT code. If that leaves no O or no metal, the most changed one is added, which is that within 4 Å whose 1s level the defect moves most, up or down. In, Ga and Zn count as bonded to O within 2.65, 2.35 and 2.5 Å, and to H within 2.45, 2.2 and 2.25, and H to O within 1.3. An initial-state shift can have the wrong sign beside a defect: in our first 450 or so defects, r²SCAN's hole added 0.4 to 1.0 eV at a hydroxyl, and took 0.3 to 1.0 eV from a metal with trapped electrons, 0.2 ± 0.1 from a hydride's metal and 0.1 ± 0.2 from an O beside a vacancy. Beside a charged defect that was alone, with no free carriers, the shifts would be roughly 0.2 eV higher for each positive charge and lower for each negative one, which can be 100% of them, and that isn't added. The few drawn atoms leave the zero of the shifts with a hole unsure by about 0.04 eV, or 8% of a shift of 0.5 eV. In five defects' cells, a cutoff of 600 eV or four k-points moved r²SCAN's shifts by at most 0.01 eV, or 2% of their mean size. Between gases, such shifts were within about 5% of those of PySCF with all electrons, though each metal had only two or three gases. No larger cell was tried, and no second code has repeated a film. Against hydroxyls' measured O 1s shifts in eight crystalline hydroxides and oxyhydroxides, r²SCAN's were 14% (0.16 eV) off on average, mostly too small, which passes our bar of 25%. LAK's and HSE06's were 12% off. In amorphous InGaZnO₄, ZnGa₂O₄ and ZnAl₂O₄, seven separations of O 1s from a metal's line, less the same in that metal's own oxide, were 92% (0.23 eV) off in r²SCAN, which misses that bar, though the sources themselves scatter by 0.1 to 0.3 eV. The shifts of metal–metal bonds in GaSe and InSe had the right sign and were 33% too small, but are too few for a test. No shift at a vacancy or a hydride was checked."], "members": [{"note": "Its form is shallow in r²SCAN, and may ionise in a larger cell. Its form is of a sort that in HSE06 is almost never as stable as charge +1, except in Ga-rich films with no In."}, {"member": "cell 1, site 131, O 82 (InZn3)", "note": "Its form is shallow in r²SCAN, and may ionise in a larger cell. Its form lies over another that a wider search found at its site. Its form is of a sort that in HSE06 is almost never as stable as charge +1, except in Ga-rich films with no In."}, {"member": "cell 1, site 131, from a later search, O 97 (In2Zn)", "note": "Its form lies over another that a wider search found at its site. Its form is of a sort that in HSE06 is almost never as stable as charge +1, except in Ga-rich films with no In.", "LAK": -0.53}, {"member": "cell 1, site 141, O 112 (In2Zn2)", "note": "Its form is shallow in r²SCAN, and may ionise in a larger cell. Its form is of a sort that in HSE06 is almost never as stable as charge +1, except in Ga-rich films with no In.", "LAK": -0.46, "HSE06": -0.45}, {"member": "cell 2, site 143, O 147 (In2Zn2)", "note": "Its form is shallow in r²SCAN, and may ionise in a larger cell. Its form lies over another that a wider search found at its site. Its form is of a sort that in HSE06 is almost never as stable as charge +1, except in Ga-rich films with no In.", "r²SCAN": -0.2, "LAK": -0.23, "HSE06": -0.24}, {"member": "cell 2, site 143, from a later search, O 116 (Zn4)", "note": "Its form is shallow in r²SCAN, and may ionise in a larger cell. Its form is of a sort that in HSE06 is almost never as stable as charge +1, except in Ga-rich films with no In.", "r²SCAN": -0.03, "LAK": -0.07, "HSE06": -0.06}, {"member": "cell 2, site 79, O 120 (InZn3)", "note": "Its form is shallow in r²SCAN, and may ionise in a larger cell. Its form lies over another that a wider search found at its site. Its form is of a sort that in HSE06 is almost never as stable as charge +1, except in Ga-rich films with no In.", "r²SCAN": 0.2, "LAK": 0.2, "HSE06": 0.22}, {"member": "cell 2, site 94, O 101 (InZn3)", "note": "Its form is shallow in r²SCAN, and may ionise in a larger cell. Its form is of a sort that in HSE06 is almost never as stable as charge +1, except in Ga-rich films with no In.", "r²SCAN": -0.48, "LAK": -0.53}, {"member": "cell 3, site 128, O 86 (InZn3)", "note": "Its form is shallow in r²SCAN, and may ionise in a larger cell. Its form is of a sort that in HSE06 is almost never as stable as charge +1, except in Ga-rich films with no In.", "r²SCAN": -0.31, "LAK": -0.34}, {"member": "cell 3, site 145, O 104 (Zn4)", "note": "Its form is of a sort that in HSE06 is almost never as stable as charge +1, except in Ga-rich films with no In.", "r²SCAN": -0.3, "LAK": -0.3, "HSE06": -0.31}, {"member": "cell 3, site 78, O 131 (In2Zn2)", "note": "Its form leaves a lasting rearrangement of the film. Its form is of a sort that in HSE06 is almost never as stable as charge +1, except in Ga-rich films with no In.", "r²SCAN": -0.73, "LAK": -0.74, "HSE06": -0.76}, {"member": "cell 4, site 113, O 73 (In2Zn2)", "note": "Its form is shallow in r²SCAN, and may ionise in a larger cell. Its form is of a sort that in HSE06 is almost never as stable as charge +1, except in Ga-rich films with no In.", "r²SCAN": -0.75, "LAK": -0.77}, {"member": "cell 4, site 115, O 135 (Zn3)", "note": "Its form is shallow in r²SCAN, and may ionise in a larger cell. Its form is of a sort that in HSE06 is almost never as stable as charge +1, except in Ga-rich films with no In.", "r²SCAN": -0.69, "LAK": -0.68, "HSE06": -0.74}, {"member": "cell 4, site 79, O 108 (Zn4)", "note": "Its form is shallow in r²SCAN, and may ionise in a larger cell. Its form leaves a lasting rearrangement of the film. Its form lies over another that a wider search found at its site. Its form is of a sort that in HSE06 is almost never as stable as charge +1, except in Ga-rich films with no In.", "r²SCAN": 0.08, "LAK": 0.07, "HSE06": 0.07}, {"member": "cell 5, site 147, O 146 (InZn3)", "note": "Its form is shallow in r²SCAN, and may ionise in a larger cell. Its form lies over another that a wider search found at its site. Its form is of a sort that in HSE06 is almost never as stable as charge +1, except in Ga-rich films with no In.", "r²SCAN": -0.49, "LAK": -0.48, "HSE06": -0.52}, {"note": "Its form is shallow in r²SCAN, and may ionise in a larger cell. Its form is of a sort that in HSE06 is almost never as stable as charge +1, except in Ga-rich films with no In."}, {"member": "cell 6, site 120, O 101 (InZn3)", "note": "Its form is shallow in r²SCAN, and may ionise in a larger cell. Its form is of a sort that in HSE06 is almost never as stable as charge +1, except in Ga-rich films with no In.", "r²SCAN": -0.77, "LAK": -0.8, "HSE06": -0.83}, {"member": "cell 6, site 72, O 109 (InZn3)", "note": "Its form is shallow in r²SCAN, and may ionise in a larger cell. Its form is of a sort that in HSE06 is almost never as stable as charge +1, except in Ga-rich films with no In.", "r²SCAN": -0.36, "HSE06": -0.39}, {"note": "Its form is shallow in r²SCAN, and may ionise in a larger cell. Its form lies over another that a wider search found at its site. Its form is of a sort that in HSE06 is almost never as stable as charge +1, except in Ga-rich films with no In.", "HSE06": -0.62}]}, {"quantity": "the Zn 2p shift of the nearest metal to an H on metal at charge −1 (with two electrons trapped on metals), with the hole, in eV", "methods_and_checks": ["Plane-wave PAW DFT in VASP 6.6.1, with the potentials In_d, Ga_d_GW, Zn, O and H, at 450 eV, in a periodic amorphous cell of about 72 metal atoms, made self-consistent at the one k-point (¼, ¼, ¼). Each run begins with a rough one in PBEsol, which in a charged cell gives a BRMIX warning, as it starts from neutral atoms. Every run is a single point at a structure that r²SCAN relaxed in our DFT code, in a cell that a learned potential had quenched. A defect's structure is a minimum from a search about one site. It needn't be the lowest there, nor its charge the stable one. The cell has one defect for about 100 O, and a uniform background cancels any charge. Its O are matched to the perfect film's by the least movement, which also names any vacant site, and a distance from the defect is from the nearest of that site and its H. r²SCAN and LAK are meta-GGAs, and HSE06 is a screened hybrid. A shift is a core electron's binding energy, as XPS sees it, less its element's mean in the perfect cell. An initial-state shift has no hole, and is that of the depth of r²SCAN's 1s level, for the metals too. A shift with the hole comes from the cost in total energy of taking an electron from one atom's O 1s, In 3d, Ga 2p or Zn 2p shell and out of the cell, while the valence electrons relax, without spin, and the atoms and the other core electrons are held. That cost less the 1s level's depth is set against its mean over eight O, or two atoms of that metal, drawn at random from the perfect cell, and the difference is added to the initial-state shift. A defect's cell is aligned with the perfect one on the levels of the half of the atoms that lie furthest from the defect. The atoms described are any hydroxyl's O, the nearest metal to any H on metal and, where electrons are trapped, the nearby metal or pair of metals whose spheres gain most s electrons in r²SCAN. Beside an H, those must also match the metals that hold the electrons in our DFT code. If that leaves no O or no metal, the most changed one is added, which is that within 4 Å whose 1s level the defect moves most, up or down. In, Ga and Zn count as bonded to O within 2.65, 2.35 and 2.5 Å, and to H within 2.45, 2.2 and 2.25, and H to O within 1.3. An initial-state shift can have the wrong sign beside a defect: in our first 450 or so defects, r²SCAN's hole added 0.4 to 1.0 eV at a hydroxyl, and took 0.3 to 1.0 eV from a metal with trapped electrons, 0.2 ± 0.1 from a hydride's metal and 0.1 ± 0.2 from an O beside a vacancy. Beside a charged defect that was alone, with no free carriers, the shifts would be roughly 0.2 eV higher for each positive charge and lower for each negative one, which can be 100% of them, and that isn't added. The few drawn atoms leave the zero of the shifts with a hole unsure by about 0.04 eV, or 8% of a shift of 0.5 eV. In five defects' cells, a cutoff of 600 eV or four k-points moved r²SCAN's shifts by at most 0.01 eV, or 2% of their mean size. Between gases, such shifts were within about 5% of those of PySCF with all electrons, though each metal had only two or three gases. No larger cell was tried, and no second code has repeated a film. Against hydroxyls' measured O 1s shifts in eight crystalline hydroxides and oxyhydroxides, r²SCAN's were 14% (0.16 eV) off on average, mostly too small, which passes our bar of 25%. LAK's and HSE06's were 12% off. In amorphous InGaZnO₄, ZnGa₂O₄ and ZnAl₂O₄, seven separations of O 1s from a metal's line, less the same in that metal's own oxide, were 92% (0.23 eV) off in r²SCAN, which misses that bar, though the sources themselves scatter by 0.1 to 0.3 eV. The shifts of metal–metal bonds in GaSe and InSe had the right sign and were 33% too small, but are too few for a test. No shift at a vacancy or a hydride was checked."], "members": [{"note": "Its form is shallow in r²SCAN, and may ionise in a larger cell. Its form is of a sort that in HSE06 is almost never as stable as charge +1, except in Ga-rich films with no In."}, {"member": "cell 1, site 131, Zn 47 (3 O and 1 H)", "note": "Its form is shallow in r²SCAN, and may ionise in a larger cell. Its form lies over another that a wider search found at its site. Its form is of a sort that in HSE06 is almost never as stable as charge +1, except in Ga-rich films with no In.", "r²SCAN": 0.65, "HSE06": 0.64}, {"member": "cell 2, site 143, Zn 68 (3 O and 1 H)", "note": "Its form is shallow in r²SCAN, and may ionise in a larger cell. Its form lies over another that a wider search found at its site. Its form is of a sort that in HSE06 is almost never as stable as charge +1, except in Ga-rich films with no In.", "r²SCAN": 0.39, "LAK": 0.36, "HSE06": 0.41}, {"member": "cell 2, site 143, from a later search, Zn 68 (3 O and 1 H)", "note": "Its form is shallow in r²SCAN, and may ionise in a larger cell. Its form is of a sort that in HSE06 is almost never as stable as charge +1, except in Ga-rich films with no In.", "LAK": 0.19, "HSE06": 0.22}, {"member": "cell 2, site 94, Zn 71 (3 O and 1 H)", "note": "Its form is shallow in r²SCAN, and may ionise in a larger cell. Its form is of a sort that in HSE06 is almost never as stable as charge +1, except in Ga-rich films with no In.", "r²SCAN": 0.51, "LAK": 0.46, "HSE06": 0.52}, {"member": "cell 3, site 128, Zn 48 (3 O and 1 H)", "note": "Its form is shallow in r²SCAN, and may ionise in a larger cell. Its form is of a sort that in HSE06 is almost never as stable as charge +1, except in Ga-rich films with no In.", "r²SCAN": 0.07, "LAK": 0.05, "HSE06": 0.02}, {"member": "cell 3, site 145, Zn 68 (3 O and 1 H)", "note": "Its form is of a sort that in HSE06 is almost never as stable as charge +1, except in Ga-rich films with no In.", "r²SCAN": 0.36, "LAK": 0.39}, {"member": "cell 3, site 78, Zn 27 (3 O and 1 H)", "note": "Its form leaves a lasting rearrangement of the film. Its form is of a sort that in HSE06 is almost never as stable as charge +1, except in Ga-rich films with no In.", "r²SCAN": 0.08, "LAK": 0.06, "HSE06": 0.07}, {"member": "cell 4, site 113, Zn 46 (3 O and 1 H)", "note": "Its form is shallow in r²SCAN, and may ionise in a larger cell. Its form is of a sort that in HSE06 is almost never as stable as charge +1, except in Ga-rich films with no In.", "r²SCAN": 0.51, "LAK": 0.49, "HSE06": 0.53}, {"member": "cell 4, site 115, Zn 68 (3 O and 1 H)", "note": "Its form is shallow in r²SCAN, and may ionise in a larger cell. Its form is of a sort that in HSE06 is almost never as stable as charge +1, except in Ga-rich films with no In.", "r²SCAN": 0.03, "LAK": -0.03, "HSE06": -0.01}, {"member": "cell 4, site 79, Zn 16 (3 O and 1 H)", "note": "Its form is shallow in r²SCAN, and may ionise in a larger cell. Its form leaves a lasting rearrangement of the film. Its form lies over another that a wider search found at its site. Its form is of a sort that in HSE06 is almost never as stable as charge +1, except in Ga-rich films with no In.", "r²SCAN": 0.52, "LAK": 0.52, "HSE06": 0.53}, {"member": "cell 5, site 147, Zn 57 (3 O and 1 H)", "note": "Its form is shallow in r²SCAN, and may ionise in a larger cell. Its form lies over another that a wider search found at its site. Its form is of a sort that in HSE06 is almost never as stable as charge +1, except in Ga-rich films with no In.", "r²SCAN": 0.18, "LAK": 0.17, "HSE06": 0.18}, {"member": "cell 5, site 98, Zn 47 (3 O and 1 H)", "note": "Its form is shallow in r²SCAN, and may ionise in a larger cell. Its form is of a sort that in HSE06 is almost never as stable as charge +1, except in Ga-rich films with no In.", "r²SCAN": -0.06}, {"member": "cell 6, site 120, Zn 42 (3 O and 1 H)", "note": "Its form is shallow in r²SCAN, and may ionise in a larger cell. Its form is of a sort that in HSE06 is almost never as stable as charge +1, except in Ga-rich films with no In.", "r²SCAN": -0.09, "HSE06": -0.09}, {"member": "cell 6, site 72, Zn 30 (4 O and 1 H)", "note": "Its form is shallow in r²SCAN, and may ionise in a larger cell. Its form is of a sort that in HSE06 is almost never as stable as charge +1, except in Ga-rich films with no In.", "r²SCAN": -0.29, "LAK": -0.28, "HSE06": -0.33}, {"member": "cell 6, site 99, Zn 16 (3 O and 1 H)", "note": "Its form is shallow in r²SCAN, and may ionise in a larger cell. Its form lies over another that a wider search found at its site. Its form is of a sort that in HSE06 is almost never as stable as charge +1, except in Ga-rich films with no In.", "r²SCAN": 0.06, "LAK": 0.02, "HSE06": 0.03}]}, {"quantity": "the Zn 2p shift of the nearest metal to an H on metal at charge +1, with the hole, in eV", "methods_and_checks": ["Plane-wave PAW DFT in VASP 6.6.1, with the potentials In_d, Ga_d_GW, Zn, O and H, at 450 eV, in a periodic amorphous cell of about 72 metal atoms, made self-consistent at the one k-point (¼, ¼, ¼). Each run begins with a rough one in PBEsol, which in a charged cell gives a BRMIX warning, as it starts from neutral atoms. Every run is a single point at a structure that r²SCAN relaxed in our DFT code, in a cell that a learned potential had quenched. A defect's structure is a minimum from a search about one site. It needn't be the lowest there, nor its charge the stable one. The cell has one defect for about 100 O, and a uniform background cancels any charge. Its O are matched to the perfect film's by the least movement, which also names any vacant site, and a distance from the defect is from the nearest of that site and its H. r²SCAN and LAK are meta-GGAs, and HSE06 is a screened hybrid. A shift is a core electron's binding energy, as XPS sees it, less its element's mean in the perfect cell. An initial-state shift has no hole, and is that of the depth of r²SCAN's 1s level, for the metals too. A shift with the hole comes from the cost in total energy of taking an electron from one atom's O 1s, In 3d, Ga 2p or Zn 2p shell and out of the cell, while the valence electrons relax, without spin, and the atoms and the other core electrons are held. That cost less the 1s level's depth is set against its mean over eight O, or two atoms of that metal, drawn at random from the perfect cell, and the difference is added to the initial-state shift. A defect's cell is aligned with the perfect one on the levels of the half of the atoms that lie furthest from the defect. The atoms described are any hydroxyl's O, the nearest metal to any H on metal and, where electrons are trapped, the nearby metal or pair of metals whose spheres gain most s electrons in r²SCAN. Beside an H, those must also match the metals that hold the electrons in our DFT code. If that leaves no O or no metal, the most changed one is added, which is that within 4 Å whose 1s level the defect moves most, up or down. In, Ga and Zn count as bonded to O within 2.65, 2.35 and 2.5 Å, and to H within 2.45, 2.2 and 2.25, and H to O within 1.3. An initial-state shift can have the wrong sign beside a defect: in our first 450 or so defects, r²SCAN's hole added 0.4 to 1.0 eV at a hydroxyl, and took 0.3 to 1.0 eV from a metal with trapped electrons, 0.2 ± 0.1 from a hydride's metal and 0.1 ± 0.2 from an O beside a vacancy. Beside a charged defect that was alone, with no free carriers, the shifts would be roughly 0.2 eV higher for each positive charge and lower for each negative one, which can be 100% of them, and that isn't added. The few drawn atoms leave the zero of the shifts with a hole unsure by about 0.04 eV, or 8% of a shift of 0.5 eV. In five defects' cells, a cutoff of 600 eV or four k-points moved r²SCAN's shifts by at most 0.01 eV, or 2% of their mean size. Between gases, such shifts were within about 5% of those of PySCF with all electrons, though each metal had only two or three gases. No larger cell was tried, and no second code has repeated a film. Against hydroxyls' measured O 1s shifts in eight crystalline hydroxides and oxyhydroxides, r²SCAN's were 14% (0.16 eV) off on average, mostly too small, which passes our bar of 25%. LAK's and HSE06's were 12% off. In amorphous InGaZnO₄, ZnGa₂O₄ and ZnAl₂O₄, seven separations of O 1s from a metal's line, less the same in that metal's own oxide, were 92% (0.23 eV) off in r²SCAN, which misses that bar, though the sources themselves scatter by 0.1 to 0.3 eV. The shifts of metal–metal bonds in GaSe and InSe had the right sign and were 33% too small, but are too few for a test. No shift at a vacancy or a hydride was checked."], "members": [{"note": "Its form leaves a lasting rearrangement of the film.", "r²SCAN": 0.3, "LAK": 0.31}, {"member": "cell 1, site 131, Zn 58 (3 O and 1 H)", "note": "Its form lies over another that a wider search found at its site.", "r²SCAN": 0.51, "LAK": 0.5, "HSE06": 0.53}, {"member": "cell 1, site 131, from a later search, Zn 58 (3 O and 1 H)", "r²SCAN": 0.47, "LAK": 0.46, "HSE06": 0.48}, {"member": "cell 2, site 143, Zn 14 (3 O and 1 H)", "r²SCAN": 0.34, "LAK": 0.28}, {"member": "cell 2, site 79, Zn 38 (3 O and 1 H)", "r²SCAN": 0.28, "LAK": 0.26, "HSE06": 0.28}, {"member": "cell 2, site 94, Zn 39 (3 O and 1 H)", "r²SCAN": 0.03, "LAK": -0.03, "HSE06": 0.03}, {"member": "cell 3, site 128, Zn 48 (3 O and 1 H)"}, {"member": "cell 3, site 145, Zn 66 (3 O and 1 H)", "note": "Its form lies over another that a wider search found at its site.", "r²SCAN": 0.09, "LAK": 0.06, "HSE06": 0.08}, {"member": "cell 3, site 78, Zn 62 (3 O and 1 H)", "HSE06": 0.47}, {"member": "cell 4, site 113, Zn 34 (3 O and 1 H)", "r²SCAN": 0.36, "LAK": 0.34, "HSE06": 0.41}, {"member": "cell 4, site 115, Zn 53 (3 O and 1 H)", "r²SCAN": 0.21, "LAK": 0.17, "HSE06": 0.22}, {"member": "cell 4, site 79, Zn 58 (3 O and 1 H)", "note": "Its form leaves a lasting rearrangement of the film.", "r²SCAN": 0.47, "LAK": 0.46, "HSE06": 0.47}, {"member": "cell 5, site 104, Zn 16 (3 O and 1 H)", "r²SCAN": -0.05, "LAK": -0.08, "HSE06": -0.08}, {"member": "cell 5, site 147, Zn 57 (3 O and 1 H)", "LAK": 0.1, "HSE06": 0.1}, {"member": "cell 5, site 98, Zn 47 (3 O and 1 H)"}, {"member": "cell 6, site 120, Zn 42 (3 O and 1 H)", "r²SCAN": 0.35, "LAK": 0.36, "HSE06": 0.36}, {"member": "cell 6, site 72, Zn 21 (3 O and 1 H)", "LAK": 0.26, "HSE06": 0.27}, {"member": "cell 6, site 99, Zn 55 (3 O and 1 H)", "r²SCAN": 0.29, "LAK": 0.26, "HSE06": 0.3}]}, {"quantity": "the Zn 2p shift of a metal with a share of the trapped electrons at charge −1 (with two electrons trapped on metals), with the hole, in eV", "methods_and_checks": ["Plane-wave PAW DFT in VASP 6.6.1, with the potentials In_d, Ga_d_GW, Zn, O and H, at 450 eV, in a periodic amorphous cell of about 72 metal atoms, made self-consistent at the one k-point (¼, ¼, ¼). Each run begins with a rough one in PBEsol, which in a charged cell gives a BRMIX warning, as it starts from neutral atoms. Every run is a single point at a structure that r²SCAN relaxed in our DFT code, in a cell that a learned potential had quenched. A defect's structure is a minimum from a search about one site. It needn't be the lowest there, nor its charge the stable one. The cell has one defect for about 100 O, and a uniform background cancels any charge. Its O are matched to the perfect film's by the least movement, which also names any vacant site, and a distance from the defect is from the nearest of that site and its H. r²SCAN and LAK are meta-GGAs, and HSE06 is a screened hybrid. A shift is a core electron's binding energy, as XPS sees it, less its element's mean in the perfect cell. An initial-state shift has no hole, and is that of the depth of r²SCAN's 1s level, for the metals too. A shift with the hole comes from the cost in total energy of taking an electron from one atom's O 1s, In 3d, Ga 2p or Zn 2p shell and out of the cell, while the valence electrons relax, without spin, and the atoms and the other core electrons are held. That cost less the 1s level's depth is set against its mean over eight O, or two atoms of that metal, drawn at random from the perfect cell, and the difference is added to the initial-state shift. A defect's cell is aligned with the perfect one on the levels of the half of the atoms that lie furthest from the defect. The atoms described are any hydroxyl's O, the nearest metal to any H on metal and, where electrons are trapped, the nearby metal or pair of metals whose spheres gain most s electrons in r²SCAN. Beside an H, those must also match the metals that hold the electrons in our DFT code. If that leaves no O or no metal, the most changed one is added, which is that within 4 Å whose 1s level the defect moves most, up or down. In, Ga and Zn count as bonded to O within 2.65, 2.35 and 2.5 Å, and to H within 2.45, 2.2 and 2.25, and H to O within 1.3. An initial-state shift can have the wrong sign beside a defect: in our first 450 or so defects, r²SCAN's hole added 0.4 to 1.0 eV at a hydroxyl, and took 0.3 to 1.0 eV from a metal with trapped electrons, 0.2 ± 0.1 from a hydride's metal and 0.1 ± 0.2 from an O beside a vacancy. Beside a charged defect that was alone, with no free carriers, the shifts would be roughly 0.2 eV higher for each positive charge and lower for each negative one, which can be 100% of them, and that isn't added. The few drawn atoms leave the zero of the shifts with a hole unsure by about 0.04 eV, or 8% of a shift of 0.5 eV. In five defects' cells, a cutoff of 600 eV or four k-points moved r²SCAN's shifts by at most 0.01 eV, or 2% of their mean size. Between gases, such shifts were within about 5% of those of PySCF with all electrons, though each metal had only two or three gases. No larger cell was tried, and no second code has repeated a film. Against hydroxyls' measured O 1s shifts in eight crystalline hydroxides and oxyhydroxides, r²SCAN's were 14% (0.16 eV) off on average, mostly too small, which passes our bar of 25%. LAK's and HSE06's were 12% off. In amorphous InGaZnO₄, ZnGa₂O₄ and ZnAl₂O₄, seven separations of O 1s from a metal's line, less the same in that metal's own oxide, were 92% (0.23 eV) off in r²SCAN, which misses that bar, though the sources themselves scatter by 0.1 to 0.3 eV. The shifts of metal–metal bonds in GaSe and InSe had the right sign and were 33% too small, but are too few for a test. No shift at a vacancy or a hydride was checked."], "members": [{"note": "Its form is shallow in r²SCAN, and may ionise in a larger cell. Its form is of a sort that in HSE06 is almost never as stable as charge +1, except in Ga-rich films with no In."}, {"note": "Its form is shallow in r²SCAN, and may ionise in a larger cell. Its form is of a sort that in HSE06 is almost never as stable as charge +1, except in Ga-rich films with no In.", "HSE06": 0.6}, {"member": "cell 1, site 131, Zn 52 (3 O)", "note": "Its form is shallow in r²SCAN, and may ionise in a larger cell. Its form lies over another that a wider search found at its site. Its form is of a sort that in HSE06 is almost never as stable as charge +1, except in Ga-rich films with no In.", "r²SCAN": -0.07}, {"member": "cell 1, site 131, Zn 58 (2 O and 1 H)", "note": "Its form is shallow in r²SCAN, and may ionise in a larger cell. Its form lies over another that a wider search found at its site. Its form is of a sort that in HSE06 is almost never as stable as charge +1, except in Ga-rich films with no In.", "r²SCAN": 0.36, "LAK": 0.33, "HSE06": 0.31}, {"member": "cell 1, site 131, from a later search, Zn 32 (2 O)", "note": "Its form lies over another that a wider search found at its site. Its form is of a sort that in HSE06 is almost never as stable as charge +1, except in Ga-rich films with no In.", "r²SCAN": 0.47, "LAK": 0.47, "HSE06": 0.48}, {"member": "cell 1, site 131, from a later search, Zn 47 (2 O and 1 H)", "note": "Its form lies over another that a wider search found at its site. Its form is of a sort that in HSE06 is almost never as stable as charge +1, except in Ga-rich films with no In.", "r²SCAN": 0.43, "LAK": 0.4, "HSE06": 0.43}, {"member": "cell 2, site 143, Zn 14 (3 O)", "note": "Its form is shallow in r²SCAN, and may ionise in a larger cell. Its form lies over another that a wider search found at its site. Its form is of a sort that in HSE06 is almost never as stable as charge +1, except in Ga-rich films with no In.", "r²SCAN": -0.02}, {"member": "cell 2, site 79, Zn 38 (2 O and 1 H)", "note": "Its form is shallow in r²SCAN, and may ionise in a larger cell. Its form lies over another that a wider search found at its site. Its form is of a sort that in HSE06 is almost never as stable as charge +1, except in Ga-rich films with no In.", "r²SCAN": 0.74, "LAK": 0.71, "HSE06": 0.75}, {"member": "cell 2, site 79, Zn 63 (3 O)", "note": "Its form is shallow in r²SCAN, and may ionise in a larger cell. Its form lies over another that a wider search found at its site. Its form is of a sort that in HSE06 is almost never as stable as charge +1, except in Ga-rich films with no In.", "r²SCAN": 0.23, "LAK": 0.17, "HSE06": 0.21}, {"member": "cell 2, site 94, Zn 56 (2 O)", "note": "Its form is shallow in r²SCAN, and may ionise in a larger cell. Its form is of a sort that in HSE06 is almost never as stable as charge +1, except in Ga-rich films with no In.", "LAK": -0.24, "HSE06": -0.29}, {"member": "cell 3, site 145, Zn 53 (2 O)", "note": "Its form is of a sort that in HSE06 is almost never as stable as charge +1, except in Ga-rich films with no In.", "r²SCAN": 0.51, "LAK": 0.49, "HSE06": 0.51}, {"member": "cell 3, site 145, Zn 66 (3 O)", "note": "Its form is of a sort that in HSE06 is almost never as stable as charge +1, except in Ga-rich films with no In.", "r²SCAN": 0.28, "LAK": 0.24, "HSE06": 0.23}, {"member": "cell 3, site 78, Zn 29 (3 O)", "note": "Its form leaves a lasting rearrangement of the film. Its form is of a sort that in HSE06 is almost never as stable as charge +1, except in Ga-rich films with no In.", "r²SCAN": 0.4, "LAK": 0.36, "HSE06": 0.39}, {"member": "cell 4, site 113, Zn 39 (3 O)", "note": "Its form is shallow in r²SCAN, and may ionise in a larger cell. Its form is of a sort that in HSE06 is almost never as stable as charge +1, except in Ga-rich films with no In.", "r²SCAN": 0.17}, {"member": "cell 4, site 115, Zn 44 (3 O)", "note": "Its form is shallow in r²SCAN, and may ionise in a larger cell. Its form is of a sort that in HSE06 is almost never as stable as charge +1, except in Ga-rich films with no In.", "LAK": 0.23, "HSE06": 0.23}, {"member": "cell 4, site 115, Zn 53 (3 O)", "note": "Its form is shallow in r²SCAN, and may ionise in a larger cell. Its form is of a sort that in HSE06 is almost never as stable as charge +1, except in Ga-rich films with no In.", "r²SCAN": -0.09}, {"member": "cell 5, site 147, Zn 26 (3 O)", "note": "Its form is shallow in r²SCAN, and may ionise in a larger cell. Its form lies over another that a wider search found at its site. Its form is of a sort that in HSE06 is almost never as stable as charge +1, except in Ga-rich films with no In.", "r²SCAN": 0.03, "LAK": -0.04, "HSE06": -0.03}, {"member": "cell 5, site 98, Zn 52 (3 O)", "note": "Its form is shallow in r²SCAN, and may ionise in a larger cell. Its form is of a sort that in HSE06 is almost never as stable as charge +1, except in Ga-rich films with no In."}, {"member": "cell 5, site 98, Zn 61 (3 O)", "note": "Its form is shallow in r²SCAN, and may ionise in a larger cell. Its form is of a sort that in HSE06 is almost never as stable as charge +1, except in Ga-rich films with no In."}, {"member": "cell 6, site 120, Zn 60 (3 O)", "note": "Its form is shallow in r²SCAN, and may ionise in a larger cell. Its form is of a sort that in HSE06 is almost never as stable as charge +1, except in Ga-rich films with no In.", "LAK": -0.23, "HSE06": -0.21}, {"member": "cell 6, site 99, Zn 22 (3 O)", "note": "Its form is shallow in r²SCAN, and may ionise in a larger cell. Its form lies over another that a wider search found at its site. Its form is of a sort that in HSE06 is almost never as stable as charge +1, except in Ga-rich films with no In.", "r²SCAN": -0.42, "LAK": -0.48}, {"member": "cell 6, site 99, Zn 55 (3 O and 1 H)", "note": "Its form is shallow in r²SCAN, and may ionise in a larger cell. Its form lies over another that a wider search found at its site. Its form is of a sort that in HSE06 is almost never as stable as charge +1, except in Ga-rich films with no In.", "r²SCAN": -0.21}]}, {"quantity": "the In 3d shift of a metal with a share of the trapped electrons at charge −1 (with two electrons trapped on metals), with the hole, in eV", "methods_and_checks": ["Plane-wave PAW DFT in VASP 6.6.1, with the potentials In_d, Ga_d_GW, Zn, O and H, at 450 eV, in a periodic amorphous cell of about 72 metal atoms, made self-consistent at the one k-point (¼, ¼, ¼). Each run begins with a rough one in PBEsol, which in a charged cell gives a BRMIX warning, as it starts from neutral atoms. Every run is a single point at a structure that r²SCAN relaxed in our DFT code, in a cell that a learned potential had quenched. A defect's structure is a minimum from a search about one site. It needn't be the lowest there, nor its charge the stable one. The cell has one defect for about 100 O, and a uniform background cancels any charge. Its O are matched to the perfect film's by the least movement, which also names any vacant site, and a distance from the defect is from the nearest of that site and its H. r²SCAN and LAK are meta-GGAs, and HSE06 is a screened hybrid. A shift is a core electron's binding energy, as XPS sees it, less its element's mean in the perfect cell. An initial-state shift has no hole, and is that of the depth of r²SCAN's 1s level, for the metals too. A shift with the hole comes from the cost in total energy of taking an electron from one atom's O 1s, In 3d, Ga 2p or Zn 2p shell and out of the cell, while the valence electrons relax, without spin, and the atoms and the other core electrons are held. That cost less the 1s level's depth is set against its mean over eight O, or two atoms of that metal, drawn at random from the perfect cell, and the difference is added to the initial-state shift. A defect's cell is aligned with the perfect one on the levels of the half of the atoms that lie furthest from the defect. The atoms described are any hydroxyl's O, the nearest metal to any H on metal and, where electrons are trapped, the nearby metal or pair of metals whose spheres gain most s electrons in r²SCAN. Beside an H, those must also match the metals that hold the electrons in our DFT code. If that leaves no O or no metal, the most changed one is added, which is that within 4 Å whose 1s level the defect moves most, up or down. In, Ga and Zn count as bonded to O within 2.65, 2.35 and 2.5 Å, and to H within 2.45, 2.2 and 2.25, and H to O within 1.3. An initial-state shift can have the wrong sign beside a defect: in our first 450 or so defects, r²SCAN's hole added 0.4 to 1.0 eV at a hydroxyl, and took 0.3 to 1.0 eV from a metal with trapped electrons, 0.2 ± 0.1 from a hydride's metal and 0.1 ± 0.2 from an O beside a vacancy. Beside a charged defect that was alone, with no free carriers, the shifts would be roughly 0.2 eV higher for each positive charge and lower for each negative one, which can be 100% of them, and that isn't added. The few drawn atoms leave the zero of the shifts with a hole unsure by about 0.04 eV, or 8% of a shift of 0.5 eV. In five defects' cells, a cutoff of 600 eV or four k-points moved r²SCAN's shifts by at most 0.01 eV, or 2% of their mean size. Between gases, such shifts were within about 5% of those of PySCF with all electrons, though each metal had only two or three gases. No larger cell was tried, and no second code has repeated a film. Against hydroxyls' measured O 1s shifts in eight crystalline hydroxides and oxyhydroxides, r²SCAN's were 14% (0.16 eV) off on average, mostly too small, which passes our bar of 25%. LAK's and HSE06's were 12% off. In amorphous InGaZnO₄, ZnGa₂O₄ and ZnAl₂O₄, seven separations of O 1s from a metal's line, less the same in that metal's own oxide, were 92% (0.23 eV) off in r²SCAN, which misses that bar, though the sources themselves scatter by 0.1 to 0.3 eV. The shifts of metal–metal bonds in GaSe and InSe had the right sign and were 33% too small, but are too few for a test. No shift at a vacancy or a hydride was checked."], "members": [{"member": "cell 1, site 141, In 6 (4 O)", "note": "Its form is shallow in r²SCAN, and may ionise in a larger cell. Its form is of a sort that in HSE06 is almost never as stable as charge +1, except in Ga-rich films with no In.", "r²SCAN": -0.53, "LAK": -0.58, "HSE06": -0.57}, {"member": "cell 1, site 141, In 7 (4 O)", "note": "Its form is shallow in r²SCAN, and may ionise in a larger cell. Its form is of a sort that in HSE06 is almost never as stable as charge +1, except in Ga-rich films with no In."}, {"member": "cell 2, site 143, from a later search, In 6 (4 O)", "note": "Its form is shallow in r²SCAN, and may ionise in a larger cell. Its form is of a sort that in HSE06 is almost never as stable as charge +1, except in Ga-rich films with no In.", "r²SCAN": -0.64, "HSE06": -0.71}, {"member": "cell 3, site 128, In 11 (3 O)", "note": "Its form is shallow in r²SCAN, and may ionise in a larger cell. Its form is of a sort that in HSE06 is almost never as stable as charge +1, except in Ga-rich films with no In.", "r²SCAN": -0.77, "LAK": -0.78}, {"member": "cell 3, site 78, In 7 (3 O)", "note": "Its form leaves a lasting rearrangement of the film. Its form is of a sort that in HSE06 is almost never as stable as charge +1, except in Ga-rich films with no In.", "r²SCAN": -0.29, "HSE06": -0.26}, {"member": "cell 4, site 113, In 2 (4 O)", "note": "Its form is shallow in r²SCAN, and may ionise in a larger cell. Its form is of a sort that in HSE06 is almost never as stable as charge +1, except in Ga-rich films with no In.", "LAK": -0.6, "HSE06": -0.64}, {"member": "cell 4, site 79, In 4 (4 O)", "note": "Its form is shallow in r²SCAN, and may ionise in a larger cell. Its form leaves a lasting rearrangement of the film. Its form lies over another that a wider search found at its site. Its form is of a sort that in HSE06 is almost never as stable as charge +1, except in Ga-rich films with no In.", "r²SCAN": -0.39, "LAK": -0.43, "HSE06": -0.43}, {"member": "cell 5, site 147, In 3 (4 O)", "note": "Its form is shallow in r²SCAN, and may ionise in a larger cell. Its form lies over another that a wider search found at its site. Its form is of a sort that in HSE06 is almost never as stable as charge +1, except in Ga-rich films with no In.", "r²SCAN": -0.53, "HSE06": -0.63}, {"member": "cell 6, site 120, In 4 (4 O)", "note": "Its form is shallow in r²SCAN, and may ionise in a larger cell. Its form is of a sort that in HSE06 is almost never as stable as charge +1, except in Ga-rich films with no In.", "r²SCAN": -0.43, "LAK": -0.45}, {"member": "cell 6, site 72, In 2 (3 O and 1 H)", "note": "Its form is shallow in r²SCAN, and may ionise in a larger cell. Its form is of a sort that in HSE06 is almost never as stable as charge +1, except in Ga-rich films with no In.", "r²SCAN": -0.51, "LAK": -0.5, "HSE06": -0.62}]}]}